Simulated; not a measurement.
{"material": "amorphous SiO₂/largely crystalline HfO₂ with an oxide layer of 50% Gd and 50% La, at 10.9×10¹⁴ cations/cm²", "family": "thinner and thicker dipole layers between amorphous silica and largely crystalline hafnia", "design": {"dopant": "Gd", "codopant": "La", "share": 50, "cations": 12}, "added_cations_1e14_per_cm2": {"Gd": 5.44, "La": 5.44}, "method": "Learned potentials made this structure. NEP89 quenched the two films, and PET-MAD relaxed them, and then, with every mass set to 25 u, melted the middle of the stack at 5000 K, held it at 3200 K for 4.5 ps, cooled it to 1400 K in 9 ps and then to 100 K, and relaxed it. r²SCAN in VASP at 420 eV (PAW, Γ point, dipole correction) then relaxed it for up to 12 steps, towards 0.12 eV/Å. Atoms tagged 0 stayed where the potentials put them, and those tagged 2 moved as one body. A threshold shift is the vacuum step of a blank, which is the same stack with a layer of HfO₂, less this stack's. The learned potential is poor for open 4f shells, so it melted Y in place of Gd, and only the DFT relaxation tells the two apart. There Gd is trivalent, with its 4f electrons held in the core, so their levels are left out of the gap. Our DFT code has no PAW file of Eu, Gd or Yb with 4f in the core, so VASP calculated these cells. The undoped ones are our DFT code's. The blank's layer has as many cations as this one. What HSE06 adds to the blank is taken from a blank with eight. No cell was tested for whether bonds still join the silica to the hafnia.", "check_against_measurements": "At this dose the method failed its check. With La, Al and Y, mean shifts from the blank were 0.37 V off, where predicting no shift gives 0.29, though the three came out in the measured order. From the stack with no layer, which wasn't the check's zero, they were 0.20 V off. The measured values were interpolated or scaled from other doses, and the other elements and quantities are unchecked at this one. Measured with Gd alone, in other stacks: about −0.35 V from a cap of unknown dose, though +0.11 V without the gate's silicon overlayer (Caraveo-Frescas et al., Applied Physics Letters, 2012). Measured with La alone, in other stacks: −55 mV for each 10¹⁴/cm² (Suarez-Segovia et al., IEEE Electron Device Letters), and −0.35 V from a cap of unknown dose (Sato et al., VLSI Symposium 2008).", "limits": "There is no silicon channel, gate metal or fixed charge, and the layer was put at the interface by hand. The potentials have no explicit long-range electrostatics. PET-MAD's energies favour large dipoles more than r²SCAN's do, so it probably exaggerates differences between layers. The slab's free faces can set its gap. The melt's height is fixed by an assumed volume for each oxide, which the added thickness mostly repeats.", "note": "This is one small glass. Its step scatters from glass to glass by 0.6 to 1.2 V, depending on the layer, so only the mean of many is a prediction. A state's shares are of its weight inside VASP's PAW spheres, and another division would give other shares.", "zero_of_the_shifts": "The blank only adds HfO₂ to HfO₂, which should shift nothing, yet its vacuum step lies 0.41 ± 0.05 V from that of the stack with no layer, for an unknown cause. So the zero of these shifts is unsure by about that much, and those from the blank were mostly more negative than the measured ones.", "threshold_shift_of_all_cells_V": {"mean": -0.717, "standard_error": 0.077, "cells": 127, "mean_from_the_stack_with_no_layer": -0.307}, "r2SCAN": {"vacuum_step_hafnia_less_silica_eV": -1.286, "slab_gap_eV": 4.209, "highest_filled_state_shares": {"O": 0.93, "Si": 0.0, "Hf": 0.0, "La": 0.07, "Gd": 0.0}, "lowest_empty_state_shares": {"O": 0.15, "Si": 0.0, "Hf": 0.85, "La": 0.0, "Gd": 0.0}, "threshold_shift_V": -0.151, "largest_force_left_eV_per_angstrom": 0.252, "dopants": {"Gd": {"effective_coordination_number": 5.23, "oxygen_bond_angstrom": 2.28, "share_of_its_oxygens_on_Si": 0.45, "share_of_its_oxygens_on_Hf": 0.48}, "La": {"effective_coordination_number": 5.43, "oxygen_bond_angstrom": 2.428, "share_of_its_oxygens_on_Si": 0.41, "share_of_its_oxygens_on_Hf": 0.45}}, "Si_O_Si_bridges": 39, "oxygens_on_one_Si": 18, "O_O_bonds": 0}, "structure_from_the_learned_potentials": {"cell_angstrom": [10.5, 10.5, 31.0], "elements": "O O O O Si O Si O O O O O Si O O Si Si Si O Si Si O O O Si O Si O O Si O O O Si O O O O O Si Si O O Si O O O O O Si Si O O O O O O Si Si O Si O O O Si Si O O Si O O Si O Hf Hf O O O O O O O O O O O O Hf O O Hf Hf O O O Hf Hf O O Hf O Hf Hf O Hf Hf Hf Hf O O Hf O Hf O O O O O O O O O O Hf O O O O Hf Hf Hf Hf O O O O Hf O Hf O O Hf O O O O La O O O O O Gd La O La La O Gd O Gd Gd Gd O O O La La O Gd O O O O", "tags": "010011110010000101000110111100010010000011101100100010111111000110101101212112222211122112221222111211121121112222121111211121222112122222212111111111111111111111111111111111", "positions_angstrom": [[7.958, 3.794, 7.75], [6.229, 9.02, 10.245], [5.118, 6.359, 5.45], [9.864, 5.05, 6.199], [2.908, 9.7, 9.663], [0.715, 2.837, 9.802], [3.545, 4.48, 11.156], [3.043, 8.943, 11.085], [9.252, 0.925, 7.902], [0.346, 1.408, 5.769], [7.178, 10.013, 12.495], [6.62, 9.999, 7.764], [1.799, 3.466, 8.713], [5.679, 4.941, 7.539], [5.818, 0.955, 5.591], [9.645, 6.932, 12.491], [1.825, 1.175, 6.446], [3.132, 8.49, 12.653], [1.164, 7.209, 6.657], [4.845, 2.131, 6.142], [5.746, 4.946, 5.906], [6.326, 3.492, 9.833], [5.557, 1.072, 11.075], [1.703, 10.051, 6.452], [8.906, 3.178, 16.28], [2.285, 7.135, 12.775], [7.77, 8.311, 16.617], [9.783, 4.037, 15.206], [5.318, 7.782, 7.78], [0.31, 5.913, 7.231], [3.46, 8.271, 6.105], [2.418, 4.503, 12.417], [8.858, 8.914, 8.931], [5.643, 9.071, 8.713], [9.872, 7.352, 10.897], [2.117, 8.838, 8.53], [7.311, 4.863, 5.442], [4.976, 3.59, 5.39], [1.847, 2.175, 7.734], [2.095, 8.552, 6.932], [9.01, 7.344, 9.483], [10.134, 8.09, 13.519], [7.839, 0.59, 10.077], [9.296, 1.217, 6.272], [8.506, 6.825, 16.389], [3.016, 3.94, 9.688], [4.357, 10.012, 9.031], [9.771, 6.56, 8.256], [8.936, 9.422, 16.639], [6.4, 3.652, 8.223], [5.002, 7.804, 6.18], [8.697, 2.614, 5.696], [1.66, 2.074, 14.611], [8.28, 0.032, 5.723], [10.363, 0.243, 10.126], [1.704, 5.566, 14.888], [4.398, 5.793, 11.092], [9.063, 10.487, 9.2], [6.733, 10.41, 11.034], [8.158, 6.424, 12.768], [6.719, 10.214, 6.127], [3.318, 1.574, 5.868], [5.481, 2.404, 7.652], [7.48, 2.635, 15.737], [0.951, 1.367, 10.471], [8.514, 4.124, 6.254], [2.365, 0.687, 10.009], [6.064, 8.851, 5.502], [5.96, 2.683, 11.185], [7.049, 2.82, 12.337], [1.253, 4.799, 7.964], [1.698, 5.75, 13.291], [6.326, 2.401, 23.786], [9.085, 9.249, 21.491], [7.791, 2.398, 25.179], [7.476, 5.881, 19.787], [10.321, 4.227, 21.871], [1.073, 5.901, 23.79], [1.074, 9.405, 23.786], [1.076, 2.404, 23.796], [9.049, 9.414, 23.589], [3.837, 7.655, 25.545], [9.769, 0.643, 21.902], [10.153, 9.109, 19.79], [2.282, 5.825, 19.915], [6.643, 4.146, 25.608], [3.8, 9.415, 23.59], [6.063, 0.599, 19.97], [5.058, 0.592, 21.916], [3.836, 4.153, 25.556], [5.213, 7.649, 24.08], [7.796, 5.898, 25.178], [5.002, 7.652, 21.913], [1.398, 7.654, 25.598], [9.052, 2.402, 23.597], [5.207, 0.651, 24.078], [2.482, 9.176, 17.601], [10.284, 7.583, 21.914], [7.726, 7.591, 21.643], [10.457, 0.654, 24.081], [2.471, 0.574, 21.514], [3.574, 2.193, 21.486], [3.522, 9.421, 21.401], [6.649, 7.649, 25.604], [3.676, 6.063, 21.431], [6.31, 7.784, 20.209], [7.796, 9.402, 25.175], [0.754, 4.204, 19.795], [2.424, 9.086, 19.566], [3.721, 0.164, 16.892], [2.546, 5.901, 25.175], [6.323, 9.4, 23.79], [2.544, 2.402, 25.184], [9.083, 4.153, 25.552], [1.23, 7.375, 17.836], [1.392, 0.651, 25.607], [10.134, 5.962, 19.83], [10.059, 2.575, 19.727], [3.671, 7.857, 16.628], [1.154, 4.324, 17.788], [9.083, 0.65, 25.554], [5.128, 0.984, 14.552], [4.703, 4.194, 21.875], [8.874, 5.88, 21.467], [6.64, 0.651, 25.604], [7.572, 6.732, 9.776], [3.834, 0.654, 25.552], [1.395, 4.155, 25.61], [10.461, 7.654, 24.076], [9.052, 2.536, 21.484], [1.02, 7.582, 20.023], [10.46, 4.15, 24.084], [2.278, 3.353, 20.649], [9.05, 5.904, 23.592], [9.088, 7.655, 25.546], [3.803, 5.899, 23.592], [2.544, 9.406, 25.174], [3.8, 2.406, 23.598], [5.208, 4.147, 24.084], [4.906, 6.2, 19.826], [6.324, 5.897, 23.793], [7.42, 5.739, 17.827], [2.416, 7.689, 21.642], [7.397, 2.011, 20.519], [6.795, 0.782, 18.127], [6.99, 7.838, 18.062], [6.308, 6.951, 11.678], [0.145, 5.576, 12.763], [5.862, 4.582, 17.823], [4.768, 2.218, 19.762], [6.68, 8.73, 15.541], [7.769, 4.216, 21.713], [7.254, 1.293, 13.843], [5.326, 2.085, 16.854], [7.536, 9.683, 20.282], [3.284, 1.429, 13.114], [9.209, 0.399, 18.432], [3.492, 3.392, 16.86], [4.679, 9.269, 15.212], [1.041, 10.405, 16.93], [1.682, 2.176, 16.742], [0.11, 5.811, 16.446], [6.158, 4.004, 20.254], [4.477, 3.216, 11.716], [4.976, 9.328, 19.896], [9.863, 1.999, 16.837], [3.43, 5.57, 17.7], [0.038, 9.977, 14.71], [4.651, 8.278, 13.14], [0.054, 3.027, 13.411], [8.764, 4.329, 17.471], [9.416, 1.286, 13.914], [2.573, 9.676, 13.661], [1.116, 1.626, 12.045]]}, "structure_after_r2SCAN": {"cell_angstrom": [10.5, 10.5, 31.0], "elements": "O O O O Si O Si O O O O O Si O O Si Si Si O Si Si O O O Si O Si O O Si O O O Si O O O O O Si Si O O Si O O O O O Si Si O O O O O O Si Si O Si O O O Si Si O O Si O O Si O Hf Hf O O O O O O O O O O O O Hf O O Hf Hf O O O Hf Hf O O Hf O Hf Hf O Hf Hf Hf Hf O O Hf O Hf O O O O O O O O O O Hf O O O O Hf Hf Hf Hf O O O O Hf O Hf O O Hf O O O O La O O O O O Gd La O La La O Gd O Gd Gd Gd O O O La La O Gd O O O O", "tags": "010011110010000101000110111100010010000011101100100010111111000110101101212112222211122112221222111211121121112222121111211121222112122222212111111111111111111111111111111111", "positions_angstrom": [[7.958, 3.794, 7.75], [6.225, 8.984, 10.231], [5.118, 6.359, 5.45], [9.864, 5.05, 6.199], [2.902, 9.721, 9.63], [0.722, 2.844, 9.818], [3.582, 4.426, 11.102], [2.976, 8.995, 11.059], [9.252, 0.925, 7.902], [0.346, 1.408, 5.769], [7.281, 9.86, 12.452], [6.62, 9.999, 7.764], [1.799, 3.466, 8.713], [5.679, 4.941, 7.539], [5.818, 0.955, 5.591], [9.679, 6.871, 12.434], [1.825, 1.175, 6.446], [3.113, 8.442, 12.577], [1.164, 7.209, 6.657], [4.845, 2.131, 6.142], [5.746, 4.946, 5.906], [6.339, 3.436, 9.819], [5.626, 1.014, 11.189], [1.703, 10.051, 6.452], [8.979, 2.944, 16.168], [2.294, 7.07, 12.637], [7.785, 7.973, 16.35], [9.818, 3.85, 15.112], [5.318, 7.782, 7.78], [0.31, 5.913, 7.231], [3.46, 8.271, 6.105], [2.427, 4.437, 12.312], [8.858, 8.914, 8.931], [5.643, 9.071, 8.713], [9.889, 7.345, 10.859], [2.117, 8.838, 8.53], [7.311, 4.863, 5.442], [4.976, 3.59, 5.39], [1.847, 2.175, 7.734], [2.095, 8.552, 6.932], [9.002, 7.34, 9.466], [10.242, 7.979, 13.467], [7.828, 0.567, 10.061], [9.296, 1.217, 6.272], [8.513, 6.487, 16.152], [3.053, 3.921, 9.632], [4.357, 10.012, 9.031], [9.771, 6.56, 8.256], [8.915, 9.117, 16.353], [6.4, 3.652, 8.223], [5.002, 7.804, 6.18], [8.697, 2.614, 5.696], [1.666, 1.939, 14.531], [8.28, 0.032, 5.723], [10.365, 0.244, 10.121], [1.727, 5.469, 14.754], [4.467, 5.717, 11.081], [9.066, 10.483, 9.194], [6.774, 10.326, 11.032], [8.199, 6.379, 12.748], [6.719, 10.214, 6.127], [3.318, 1.574, 5.868], [5.481, 2.404, 7.652], [7.524, 2.462, 15.65], [0.986, 1.347, 10.427], [8.514, 4.124, 6.254], [2.368, 0.718, 9.862], [6.064, 8.851, 5.502], [5.977, 2.65, 11.177], [7.051, 2.895, 12.323], [1.253, 4.799, 7.964], [1.715, 5.689, 13.168], [6.394, 2.041, 23.496], [9.159, 8.893, 21.218], [7.858, 2.039, 24.889], [7.538, 5.578, 19.559], [10.419, 3.867, 21.6], [1.14, 5.542, 23.499], [1.141, 9.046, 23.496], [1.143, 2.045, 23.506], [9.116, 9.055, 23.298], [3.905, 7.295, 25.255], [9.85, 0.281, 21.63], [10.216, 8.739, 19.54], [2.326, 5.457, 19.758], [6.711, 3.787, 25.318], [3.868, 9.056, 23.3], [6.141, 0.225, 19.695], [5.141, 0.253, 21.639], [3.903, 3.793, 25.266], [5.281, 7.29, 23.789], [7.863, 5.538, 24.888], [5.105, 7.312, 21.66], [1.466, 7.294, 25.308], [9.119, 2.042, 23.307], [5.275, 0.292, 23.788], [2.48, 8.932, 17.443], [10.368, 7.23, 21.657], [7.823, 7.246, 21.388], [10.525, 0.294, 23.791], [2.57, 0.233, 21.276], [3.666, 1.838, 21.193], [3.613, 9.082, 21.146], [6.716, 7.289, 25.314], [3.774, 5.74, 21.166], [6.393, 7.455, 19.968], [7.863, 9.043, 24.885], [0.829, 3.871, 19.576], [2.473, 8.79, 19.391], [3.621, 0.041, 16.835], [2.613, 5.542, 24.885], [6.39, 9.041, 23.499], [2.612, 2.043, 24.893], [9.15, 3.793, 25.262], [1.338, 7.084, 17.698], [1.459, 0.292, 25.317], [10.212, 5.64, 19.578], [10.166, 2.221, 19.468], [3.681, 7.68, 16.45], [1.225, 4.032, 17.599], [9.15, 0.291, 25.263], [5.165, 0.855, 14.5], [4.76, 3.842, 21.592], [8.951, 5.54, 21.189], [6.708, 0.292, 25.314], [7.573, 6.713, 9.754], [3.901, 0.294, 25.262], [1.462, 3.796, 25.32], [10.528, 7.294, 23.786], [9.149, 2.163, 21.197], [1.108, 7.246, 19.83], [10.527, 3.791, 23.794], [2.382, 2.9, 20.237], [9.118, 5.544, 23.302], [9.155, 7.296, 25.255], [3.87, 5.539, 23.302], [2.612, 9.046, 24.883], [3.868, 2.046, 23.307], [5.275, 3.788, 23.793], [4.958, 5.916, 19.555], [6.392, 5.537, 23.503], [7.457, 5.444, 17.61], [2.527, 7.353, 21.411], [7.52, 1.619, 20.209], [6.802, 0.37, 17.846], [7.05, 7.529, 17.835], [6.348, 6.924, 11.688], [0.166, 5.5, 12.632], [5.916, 4.281, 17.599], [4.867, 1.843, 19.476], [6.651, 8.275, 15.286], [7.89, 3.845, 21.43], [7.293, 1.251, 13.718], [5.373, 1.911, 16.744], [7.604, 9.334, 20.048], [3.349, 1.379, 13.118], [9.249, 0.045, 18.171], [3.553, 3.218, 16.632], [4.72, 9.132, 15.114], [0.984, 10.082, 16.803], [1.792, 1.88, 16.685], [0.148, 5.617, 16.361], [6.26, 3.64, 19.977], [4.469, 3.136, 11.656], [5.053, 8.975, 19.642], [9.915, 1.706, 16.625], [3.468, 5.344, 17.451], [0.079, 9.936, 14.526], [4.646, 8.222, 13.007], [0.113, 3.003, 13.263], [8.831, 4.048, 17.4], [9.455, 1.241, 13.697], [2.576, 9.582, 13.636], [1.229, 1.517, 11.994]]}, "run_times": ["melt and quench of 2 cells with the learned potential PET-MAD, 64 runs (174 atoms): 2,532 to 4,941 s each on 4 vCPUs (AMD EPYC, Intel Xeon).", "r²SCAN relaxation in VASP, 127 runs (174 atoms): 2,236 to 8,205 s each on 16 vCPUs (AMD EPYC, Intel Xeon).", "HSE06 single point in VASP, 4 runs (174 atoms): 1,864 to 2,504 s each on 16 vCPUs (AMD EPYC, Intel Xeon)."]}